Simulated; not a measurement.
{"formula": "Hf4MnNiP2", "space_group": "Pm", "property": "Bader charges", "method": {"name": "r²SCAN, with Bader's analysis of the density", "program": "our DFT code", "known_error": "In our tests on over 100 crystals, our DFT code's and VASP's mean charges of an element differed by 0.01 e in the median, and by about 0.3 e at most, in perchlorates, where our DFT code's match a calculation with all the electrons."}, "notes": ["Sites are numbered by element in the order of the structure's list, and are given only where an element's atoms differ by 0.05 e or more.", "A Bader charge is not an oxidation state: in a salt it's usually smaller, and in an alloy it also counts how the atoms share the space.", "Our own script averages the atoms' charges, and gives any maximum of the density on a bond between two like atoms of a non-metal or metalloid to those atoms.", "Electrons between the atoms, as in an electride, count as an atom's unless the density has a maximum there.", "The values leave out spin–orbit coupling.", "The remaining notes are on the crystal's structure and ground state.", "r²SCAN can give a metal moments that are too large, or that the real one lacks, and can choose the wrong order."], "values": {"mean_charges_e": {"Hf": 1.45, "Mn": -0.99, "Ni": -1.37, "P": -1.72}, "charges_of_unlike_sites_e": {"Hf1": 1.48, "Hf2": 1.5, "Hf3": 1.41, "Hf4": 1.42, "P1": -1.63, "P2": -1.82}, "mean_basin_volumes_Å3": {"Hf": 14.6, "Mn": 17.3, "Ni": 16.9, "P": 19.7}}, "structure": {"cell": {"a": 5.218, "b": 3.591, "c": 7.471, "beta": 109.52}, "sites": [["Hf", "1a", 0, 0, 0], ["Hf", "1a", 0.4927, 0, 0.4906], ["Hf", "1b", 0.0651, 0.5, 0.6403], ["Hf", "1b", 0.563, 0.5, 0.1433], ["Mn", "1a", 0.4183, 0, 0.8579], ["Ni", "1b", 0.1366, 0.5, 0.2816], ["P", "1a", 0.9229, 0, 0.3566], ["P", "1b", 0.6464, 0.5, 0.7767]], "relaxed_in": "r²SCAN", "starting_structure": "a calculated one from the Open Quantum Materials Database"}, "ground_state": {"method": "r²SCAN", "program": "our DFT code", "energy_above_hull_meV_per_atom": 67, "magnetic_order": "antiferromagnetic"}, "run_times": {"this_property": ["Our DFT code, r²SCAN single point with Bader charges (16 atoms, 336 k-points, spin-polarised): 3.6 min on 16 vCPUs (AMD EPYC)."]}}